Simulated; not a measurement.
{"formula": "Li4Dy3BiS8", "space_group": "R-3m", "property": "refractive index and optical absorption", "method": {"name": "r²SCAN by independent particles, moved to HSE06's gap, without excitons, local fields, phonons or spin–orbit coupling", "program": "our DFT code", "known_error": "We have no test with 4f electrons held in the core, and in our tests on 54 other crystals with direct gaps over 1.2 eV, it missed the refractive index measured below the gap by 3% on average."}, "notes": ["If p, d or f levels of Bi form a band edge, spin–orbit coupling mixes them, which can brighten a weak or forbidden transition, though not one that parity forbids, and can shrink the spread between polarisations. The 4f electrons of Dy are held in the core, so every transition from or to them is missing, and the real crystal can absorb light below these onsets.", "The onsets share the error of HSE06's gap. In our tests on 56 compounds of Tl, Pb or Bi, HSE06 without spin–orbit coupling missed the measured gap by 0.5 eV on average, and was usually too wide.", "The remaining notes are on the crystal's structure and ground state.", "Dy is calculated as trivalent, with its 4f electrons held in the core, so their moment and levels are left out. Its PAW file is pslibrary's, regenerated with an added f projector that was set by agreement with VASP.", "Without spin–orbit coupling, the gap in r²SCAN of a compound of Pb, Bi or Po can be far wider than the real one, as it is in PbTe and Bi₂Te₃.", "With spin–orbit coupling a gap in r²SCAN is usually too narrow, so it needn't be nearer the real one than the gap without.", "The ground state's values with spin–orbit coupling are our DFT code's without it, plus the changes that VASP finds in r²SCAN, since our DFT code can't add it with our PAW files that hold 4f electrons in the core."], "caution": "Some of these results are doubtful; see the notes after them.", "values": {"refractive_index_at_long_wavelengths": 2.47, "electronic_permittivity": 6.1, "refractive_index_at_589_nm": 2.62, "refractive_index_at_589_nm_by_polarisation": {"across c": 2.66, "along c": 2.52}, "birefringence_at_long_wavelengths": 0.112, "birefringence_at_589_nm": 0.14, "abbe_number": 13, "onset_of_direct_absorption_at_1_per_μm_eV": 3.48, "onset_above_band_gap_eV": 0.68, "onset_of_direct_absorption_at_10_per_μm_eV": 4.02, "direct_absorption_at_589_nm_per_μm": 0, "efficiency_of_an_ideal_solar_cell_0.5_μm_thick_by_direct_absorption_percent": 1.1}, "structure": {"cell": {"a": 7.851, "c": 18.594}, "sites": [["Li", "3a", 0, 0, 0], ["Li", "9e", 0.5, 0, 0], ["Dy", "9d", 0.5, 0, 0.5], ["Bi", "3b", 0, 0, 0.5], ["S", "6c", 0, 0, 0.2493], ["S", "18h", 0.1635, 0.8365, 0.0824]], "relaxed_in": "r²SCAN", "starting_structure": "a calculated one from the Alexandria database"}, "ground_state": {"method": "r²SCAN", "program": "our DFT code", "energy_above_hull_meV_per_atom": 3, "magnetic_order_without_4f_moments": "none"}, "notes_on_the_results": {"notes": ["Every transition is moved up by 0.54 eV, which makes the least direct gap 3.25 eV, as in HSE06. The band gap in HSE06 is 2.80 eV, and without phonons nothing is absorbed between the two. The calculated cell is nearly 4 copies of a smaller one, whose bands it folds together, so the least direct gap here may be an indirect gap of that smaller cell.", "The transition across r²SCAN's least direct gap, at Γ in this cell's folded zone, is weak: its Kane energy 2|p|²/m is 0.07 eV, as a mean over polarisations (0.10 across c and 0.00 along c). That is summed over the 2 transitions within about 0.03 eV of the lowest. The first transition at that point whose mean Kane energy is 1 eV or more lies 0.20 eV higher.", "Some polarisation reaches 1 per μm at 3.47 eV, and at 3.58 eV all of them do, a spread of 0.12 eV. By axis, it is first reached at 3.47 eV across c and 3.58 eV along c.", "Up to 10 eV, the mean ε₂, smoothed by 0.1 eV, has peaks of 12 at 4.9 eV and 8.6 at 7.1 eV.", "Sunlight (AM1.5G) offers 3.1 mA/cm² above the band gap of 2.80 eV, of which a film 500 nm thick on a mirror, with no reflection at its front, absorbs 0.5 by direct transitions. With only the radiative loss of a perfect absorber with that gap, a film's efficiency would be 1.1%.", "Spin–orbit coupling, which is left out, narrows the band gap by an estimated 0.17 eV, and may move the onsets by as much. The Abbe number would be lower, with the edge so near to blue light.", "The remaining notes are on the crystal's structure and ground state.", "The ground state's band edges weren't searched for again with spin–orbit coupling, so its gap with that may be too wide."]}, "run_times": {"this_property": ["Our DFT code, HSE06 single point with band energies (16 atoms, 3×3×3 k-mesh, bands at 5 k-points): 1.8 min on 16 vCPUs (AMD EPYC).", "Our DFT code, r²SCAN single point with independent-particle optics (16 atoms, 4×4×4 k-mesh, 133 bands, k·p interpolation between the k-points): 97 s on 4 vCPUs (Intel Xeon).", "Our DFT code, r²SCAN single point with independent-particle optics (16 atoms, 4×4×4 k-mesh, 1 k-point for the optics, 45 empty bands): 28 s on 4 vCPUs (Intel Xeon).", "Together these used 37 vCPU-minutes."]}}